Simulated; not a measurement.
{"material": "amorphous Be₀.₆Ge₀.₄O₁.₂N₀.₁₃ on InAs", "family": "amorphous insulators on silicon, germanium and other cubic channels", "design": {"channel": "InAs", "host": "Be", "guest": "Ge", "share": 0.4, "nitrogen": 0.1}, "what": "one cell of amorphous Be₀.₆Ge₀.₄O₁.₂N₀.₁₃", "formula": "Be34Ge23N8O68", "method": "Quenched from the melt with the learned potential PET-MAD, which also gave the vibrations, and relaxed with its cell in r²SCAN (our DFT code). The gap with vibrations is from one snapshot, so its difference from the gap at rest is noisy. A gap is at Γ. It passes over one filled level for every 20 anions, and up to as many empty ones that are spread over fewer than ten atoms. The optical permittivity is from r²SCAN in VASP.", "check_against_measurements": {"summary": "This method failed its check, against internal photoemission from one group on 12 channels and photoemission from seven groups on silicon. Between channels, a change in the insulator's conduction edge over the channel's valence edge was 0.68 eV off (root mean square), where 0.5 was allowed and predicting no change gives 0.70. A change of insulator was 0.69 eV off for electrons, against 0.64, and 0.87 for holes, against 0.92. Without silica, both were about twice as far off as predicting no change. Against internal photoemission, the conduction edges of insulators other than silica lay 0.5 eV too low on silicon, on average, and 0.5 eV too high on germanium. Barriers for holes were 0.7 eV too high on average, and Al₂O₃'s and HfO₂'s on silicon 0.9 to 2.3 eV too high. Nine of the alloy channels weren't compared, SiGe among them. The channel's gap, which the barrier for electrons subtracts, is unchecked, as are the density, the permittivity and the bonds.", "properties": {}}, "caveats": ["By our own rule, a cell is partly crystallised if its cations' strongest Bragg peak is over half a perfect crystal's. Glassy ones have 0.15 to 0.4 of it, and some lie between.", "The hybrid's gaps of these glasses can miss those of real films by about 2 eV either way. Silica's is 9.9 eV against a measured 8.9 (Afanas'ev and Stesmans, 2000)."], "quench_ps": 15.3, "partly_crystallised": false, "density_g_cm3": 3.483, "optical_permittivity_zz": 2.941, "gap_ev": {"r2scan": 3.363, "hse06": 4.431, "dielectric_dependent_pbe0": 6.083, "dielectric_dependent_pbe0_with_vibrations": 5.946}, "cations": {"Be": {"anions_around": 3.706, "median_bond_angstrom": 1.619}, "Ge": {"anions_around": 4.217, "median_bond_angstrom": 1.787}}, "largest_force_left_ev_angstrom": 0.02, "structure_from_learned_potential": {"lattice_angstrom": [[11.5, 0.0, 0.0], [0.0, 11.5, 0.0], [0.0, 0.0, 11.5]], "sites_fractional": [["Ge", 0.4884, 0.0797, 0.0766], ["O", 0.6518, 0.7883, 0.9056], ["Be", 0.7907, 0.38, 0.4623], ["Ge", 0.2664, 0.6925, 0.9819], ["O", 0.4059, 0.7847, 0.2459], ["Ge", 0.6061, 0.1017, 0.3194], ["Be", 0.2985, 0.9376, 0.994], ["O", 0.3379, 0.5938, 0.8907], ["O", 0.159, 0.9338, 0.979], ["O", 0.5721, 0.9592, 0.2733], ["O", 0.0847, 0.5665, 0.5576], ["Ge", 0.0214, 0.8422, 0.6416], ["Be", 0.1346, 0.4663, 0.6527], ["O", 0.523, 0.6544, 0.6825], ["N", 0.1133, 0.7061, 0.9631], ["O", 0.9819, 0.7009, 0.3398], ["Be", 0.6674, 0.5093, 0.3187], ["Be", 0.1565, 0.3989, 0.38], ["O", 0.3005, 0.0331, 0.8717], ["O", 0.6659, 0.8636, 0.642], ["O", 0.3658, 0.8159, 0.9809], ["Ge", 0.92, 0.4473, 0.2642], ["Be", 0.2862, 0.2671, 0.3801], ["O", 0.8394, 0.3385, 0.3395], ["O", 0.1448, 0.2722, 0.4279], ["Ge", 0.8037, 0.7041, 0.3425], ["Be", 0.4255, 0.9239, 0.2665], ["Ge", 0.3631, 0.0069, 0.736], ["O", 0.1, 0.7547, 0.7343], ["Ge", 0.0011, 0.1398, 0.0932], ["Be", 0.3439, 0.5441, 0.3823], ["Be", 0.3572, 0.4226, 0.5325], ["Ge", 0.2813, 0.1397, 0.1297], ["N", 0.5537, 0.1745, 0.1898], ["Be", 0.76, 0.9588, 0.6992], ["O", 0.7622, 0.1235, 0.3337], ["O", 0.6743, 0.4652, 0.4531], ["O", 0.9102, 0.3502, 0.7811], ["O", 0.9138, 0.8482, 0.9094], ["N", 0.2341, 0.6431, 0.3769], ["Be", 0.6377, 0.4229, 0.9348], ["O", 0.8743, 0.479, 0.5166], ["O", 0.9486, 0.1709, 0.699], ["O", 0.63, 0.6483, 0.3097], ["O", 0.0414, 0.3638, 0.6015], ["O", 0.8137, 0.5601, 0.2811], ["O", 0.7722, 0.4266, 0.9467], ["N", 0.7712, 0.7, 0.4954], ["Be", 0.446, 0.6506, 0.5652], ["Ge", 0.0325, 0.8481, 0.0083], ["O", 0.0525, 0.9929, 0.6385], ["O", 0.9465, 0.4225, 0.1211], ["Ge", 0.7646, 0.1484, 0.496], ["Be", 0.2762, 0.4825, 0.8419], ["Be", 0.8703, 0.8952, 0.1549], ["O", 0.0426, 0.4639, 0.3606], ["Be", 0.3513, 0.3427, 0.7074], ["Be", 0.3628, 0.5221, 0.1437], ["Ge", 0.2626, 0.7233, 0.2505], ["N", 0.9823, 0.1872, 0.2407], ["O", 0.9416, 0.1276, 0.4752], ["Ge", 0.8323, 0.4756, 0.8107], ["O", 0.5596, 0.5139, 0.877], ["Ge", 0.5306, 0.8081, 0.6695], ["N", 0.3574, 0.0, 0.1283], ["O", 0.8726, 0.8413, 0.6644], ["Be", 0.1657, 0.0643, 0.92], ["Be", 0.1735, 0.0427, 0.5674], ["O", 0.3567, 0.1771, 0.456], ["O", 0.4386, 0.7906, 0.5428], ["O", 0.7909, 0.8418, 0.2732], ["Be", 0.36, 0.8972, 0.502], ["Be", 0.9642, 0.2111, 0.8461], ["O", 0.0778, 0.1283, 0.8494], ["Be", 0.9211, 0.2969, 0.6533], ["Be", 0.4196, 0.3333, 0.9719], ["N", 0.7221, 0.5316, 0.7096], ["O", 0.9224, 0.5982, 0.8294], ["O", 0.4942, 0.6484, 0.0516], ["O", 0.2894, 0.9632, 0.6047], ["O", 0.1765, 0.1639, 0.6339], ["O", 0.3486, 0.3674, 0.8374], ["Ge", 0.5191, 0.6733, 0.2099], ["Ge", 0.5321, 0.8102, 0.0002], ["O", 0.5479, 0.9745, 0.9854], ["Ge", 0.4725, 0.1911, 0.5543], ["O", 0.7575, 0.9319, 0.0841], ["Be", 0.5983, 0.5669, 0.7625], ["Be", 0.0031, 0.464, 0.5121], ["N", 0.5991, 0.1464, 0.4723], ["Ge", 0.7491, 0.5572, 0.5569], ["Ge", 0.6277, 0.3076, 0.1397], ["O", 0.9525, 0.7862, 0.1292], ["O", 0.6153, 0.4303, 0.2214], ["Be", 0.4565, 0.5448, 0.9621], ["O", 0.0863, 0.81, 0.5081], ["O", 0.4571, 0.1167, 0.6881], ["Be", 0.6775, 0.8872, 0.198], ["Be", 0.8611, 0.3411, 0.0456], ["O", 0.9327, 0.2283, 0.9854], ["Be", 0.9349, 0.0743, 0.6043], ["Ge", 0.0656, 0.6391, 0.8287], ["Be", 0.077, 0.1236, 0.7183], ["O", 0.2937, 0.4065, 0.3876], ["O", 0.5725, 0.3213, 0.9946], ["O", 0.7993, 0.0365, 0.5933], ["O", 0.3637, 0.9583, 0.3833], ["Be", 0.2904, 0.0727, 0.3828], ["O", 0.776, 0.2659, 0.1352], ["O", 0.268, 0.1813, 0.272], ["Be", 0.8384, 0.2253, 0.2586], ["O", 0.9714, 0.9891, 0.0972], ["O", 0.1539, 0.8172, 0.2121], ["O", 0.797, 0.2823, 0.5608], ["O", 0.4476, 0.3334, 0.6055], ["O", 0.7525, 0.9987, 0.8243], ["Ge", 0.7676, 0.8979, 0.9323], ["O", 0.4024, 0.5466, 0.5069], ["O", 0.4509, 0.8848, 0.7702], ["O", 0.154, 0.1487, 0.0487], ["Be", 0.1536, 0.2841, 0.5781], ["O", 0.2693, 0.6254, 0.1236], ["O", 0.4188, 0.5589, 0.261], ["Be", 0.7736, 0.7975, 0.5895], ["O", 0.596, 0.7969, 0.1412], ["Ge", 0.0985, 0.6716, 0.4464], ["O", 0.2506, 0.3914, 0.6217], ["O", 0.1526, 0.5155, 0.7849], ["Be", 0.0324, 0.7668, 0.2324], ["Ge", 0.0528, 0.1506, 0.375], ["O", 0.1592, 0.0487, 0.4246], ["O", 0.3872, 0.2028, 0.029], ["O", 0.3944, 0.4445, 0.0455]]}, "structure_after_r2scan": {"lattice_angstrom": [[11.47, -0.001, -0.121], [-0.001, 11.637, 0.189], [-0.121, 0.189, 11.352]], "sites_fractional": [["Ge", 0.4875, 0.0814, 0.0744], ["O", 0.649, 0.7925, 0.9048], ["Be", 0.7916, 0.3797, 0.4601], ["Ge", 0.2666, 0.6936, 0.9803], ["O", 0.4042, 0.7868, 0.2498], ["Ge", 0.6054, 0.0997, 0.3227], ["Be", 0.2964, 0.9378, 0.9963], ["O", 0.3378, 0.5975, 0.8908], ["O", 0.1559, 0.932, 0.9779], ["O", 0.5745, 0.9593, 0.277], ["O", 0.0828, 0.5656, 0.5595], ["Ge", 0.0226, 0.8422, 0.637], ["Be", 0.1355, 0.4638, 0.6545], ["O", 0.524, 0.6563, 0.6861], ["N", 0.1119, 0.7044, 0.9617], ["O", 0.9812, 0.6996, 0.3405], ["Be", 0.667, 0.5073, 0.3122], ["Be", 0.1572, 0.4005, 0.3789], ["O", 0.3003, 0.0313, 0.874], ["O", 0.6659, 0.8599, 0.6354], ["O", 0.3622, 0.8182, 0.9822], ["Ge", 0.9196, 0.4478, 0.2604], ["Be", 0.2875, 0.2691, 0.3813], ["O", 0.8411, 0.3384, 0.3384], ["O", 0.1471, 0.2736, 0.4266], ["Ge", 0.802, 0.7001, 0.3389], ["Be", 0.4237, 0.9259, 0.2666], ["Ge", 0.3661, 0.0056, 0.7404], ["O", 0.1011, 0.7492, 0.7298], ["Ge", 0.9989, 0.1352, 0.0953], ["Be", 0.3452, 0.5458, 0.3853], ["Be", 0.3589, 0.4223, 0.5348], ["Ge", 0.2826, 0.1386, 0.1318], ["N", 0.5527, 0.173, 0.1892], ["Be", 0.7598, 0.9538, 0.6917], ["O", 0.7614, 0.1262, 0.3355], ["O", 0.674, 0.4619, 0.448], ["O", 0.9129, 0.3474, 0.7796], ["O", 0.9124, 0.8522, 0.9041], ["N", 0.2338, 0.6423, 0.3785], ["Be", 0.6373, 0.4215, 0.9343], ["O", 0.8734, 0.477, 0.5172], ["O", 0.9482, 0.1695, 0.6986], ["O", 0.6343, 0.6461, 0.3038], ["O", 0.0433, 0.362, 0.6003], ["O", 0.815, 0.5599, 0.2751], ["O", 0.7724, 0.4191, 0.9444], ["N", 0.7695, 0.6948, 0.4933], ["Be", 0.4423, 0.6525, 0.5695], ["Ge", 0.0323, 0.8433, 0.0053], ["O", 0.0533, 0.9912, 0.6402], ["O", 0.945, 0.4208, 0.1172], ["Ge", 0.7659, 0.1511, 0.4965], ["Be", 0.2782, 0.4852, 0.8445], ["Be", 0.8703, 0.8949, 0.1515], ["O", 0.0426, 0.4647, 0.3598], ["Be", 0.354, 0.343, 0.7119], ["Be", 0.3656, 0.5222, 0.1491], ["Ge", 0.2619, 0.7238, 0.2499], ["N", 0.9811, 0.1868, 0.2399], ["O", 0.9446, 0.1343, 0.4777], ["Ge", 0.8331, 0.4696, 0.8086], ["O", 0.5615, 0.5185, 0.8822], ["Ge", 0.5308, 0.808, 0.6715], ["N", 0.3589, 0.0007, 0.1307], ["O", 0.8735, 0.8377, 0.657], ["Be", 0.1644, 0.0641, 0.9233], ["Be", 0.174, 0.0437, 0.5708], ["O", 0.3576, 0.1782, 0.4606], ["O", 0.4329, 0.7913, 0.5455], ["O", 0.7919, 0.8399, 0.2707], ["Be", 0.3562, 0.899, 0.5042], ["Be", 0.9642, 0.2145, 0.8465], ["O", 0.0802, 0.135, 0.8522], ["Be", 0.9217, 0.2955, 0.6505], ["Be", 0.4196, 0.338, 0.9748], ["N", 0.7189, 0.5248, 0.7081], ["O", 0.9221, 0.5918, 0.8282], ["O", 0.4954, 0.6541, 0.0511], ["O", 0.2904, 0.9645, 0.6081], ["O", 0.1772, 0.163, 0.6358], ["O", 0.3521, 0.3727, 0.8412], ["Ge", 0.5171, 0.6791, 0.2096], ["Ge", 0.5289, 0.8173, 0.9962], ["O", 0.5419, 0.9803, 0.9796], ["Ge", 0.476, 0.1918, 0.5587], ["O", 0.7557, 0.9343, 0.0799], ["Be", 0.6001, 0.5676, 0.7644], ["Be", 0.0028, 0.4648, 0.51], ["N", 0.5996, 0.1469, 0.4753], ["Ge", 0.7462, 0.5523, 0.5539], ["Ge", 0.6264, 0.3057, 0.1399], ["O", 0.9482, 0.7838, 0.1253], ["O", 0.6155, 0.4281, 0.2167], ["Be", 0.459, 0.5492, 0.9659], ["O", 0.0894, 0.8118, 0.5043], ["O", 0.4606, 0.115, 0.6947], ["Be", 0.6771, 0.8897, 0.1975], ["Be", 0.8594, 0.3377, 0.0433], ["O", 0.9307, 0.2265, 0.9851], ["Be", 0.9368, 0.0738, 0.6053], ["Ge", 0.065, 0.635, 0.8276], ["Be", 0.0778, 0.1277, 0.7209], ["O", 0.2954, 0.4082, 0.3892], ["O", 0.5693, 0.3211, 0.9924], ["O", 0.8027, 0.034, 0.5895], ["O", 0.3643, 0.9623, 0.384], ["Be", 0.2925, 0.0765, 0.3856], ["O", 0.7745, 0.2646, 0.1341], ["O", 0.2709, 0.1841, 0.2727], ["Be", 0.839, 0.226, 0.2587], ["O", 0.97, 0.9871, 0.1], ["O", 0.1504, 0.8147, 0.2073], ["O", 0.7965, 0.2822, 0.5615], ["O", 0.4492, 0.3312, 0.6094], ["O", 0.7477, 0.9975, 0.8147], ["Ge", 0.766, 0.8997, 0.9286], ["O", 0.4036, 0.5467, 0.5134], ["O", 0.4547, 0.8827, 0.7737], ["O", 0.1521, 0.1415, 0.0528], ["Be", 0.155, 0.2838, 0.5784], ["O", 0.2723, 0.6269, 0.1253], ["O", 0.4228, 0.5619, 0.2662], ["Be", 0.7725, 0.7918, 0.5849], ["O", 0.5895, 0.8056, 0.1415], ["Ge", 0.1003, 0.6732, 0.4485], ["O", 0.2517, 0.3904, 0.6241], ["O", 0.1529, 0.5134, 0.7873], ["Be", 0.0294, 0.7639, 0.2306], ["Ge", 0.054, 0.1531, 0.3762], ["O", 0.161, 0.0514, 0.427], ["O", 0.3836, 0.2049, 0.0281], ["O", 0.3969, 0.4477, 0.0504]]}, "run_times": ["r²SCAN and HSE06 on the channel's crystal in our DFT code (8 atoms): 52 s on 16 vCPUs (AMD EPYC).", "melt, quench and vibrations of the glass with PET-MAD, 6 runs (133 atoms): 1,301 to 3,089 s each on 4 vCPUs (AMD EPYC, Intel Xeon).", "r²SCAN relaxation of the glass in our DFT code, 6 runs (133 atoms): 210 to 521 s each on 16 vCPUs (AMD EPYC, Intel Xeon).", "levels of the glass in our DFT code, once with HSE06 and twice with dielectric-dependent PBE0, 6 runs (133 atoms): 269 to 486 s each on 16 vCPUs (AMD EPYC, Intel Xeon).", "melt and quench of the insulator on the channel with PET-MAD, 10 runs (298 atoms): 1,606 to 2,785 s each on 16 vCPUs (AMD EPYC).", "r²SCAN relaxation of the stack in our DFT code, 10 runs (298 atoms): 265 to 815 s each on 16 vCPUs (AMD EPYC, Intel Xeon)."]}